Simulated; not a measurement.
{"formula": "EuMnO3", "space_group": "Pnma", "property": "magnetic ground state among collinear orders", "method": {"name": "r²SCAN+U (U = 1.7 eV on Mn)", "program": "dft", "known_error": "On oxides and halides with a U in our tests, it told rightly whether a magnet has a net moment or is an antiferromagnet in 158 of 184, missed measured ordered moments by 0.3 μB on average, and gave an order to 10 of 11 that really have none. Its competing phases and elements may have used one too. Put on one zero, their energies agreed within 0.13 meV per atom in nine of ten, but about one magnetic run in fifty ended in another state."}, "notes": ["The moments are spins alone, and a site's is that within a sphere whose radius is about 0.4 of its atom's shortest bond.", "A label such as O1 counts that element's sites, in the structure's order.", "The polarisation is averaged over about 0.1 eV.", "r²SCAN can make the volume of a compound of divalent Eu 5% too small. It also binds trivalent Eu too weakly, by about 0.6 eV for each Eu atom beyond its usual error, in our test against measurement."], "caution": "Some of these results are doubtful; see the notes after them.", "values": {"magnetic_order": "ferromagnetic", "kind_of_order_is_decided_in_this_method": true, "net_moment_μB_per_formula_unit": 10.0, "magnetisation_T": 2.05, "site_moments_μB": {"Eu": 6.23, "Mn": 3.27, "O1": -0.05, "O2": -0.05}, "spin_polarisation_at_fermi_level_percent": 100, "whole_band_gap_of_the_insulating_spin_eV": 3.92, "list_of_orders": [{"order": "parallel spins", "energy_meV_per_magnetic_atom": 0}, {"order": "spins opposed in none of the Mn–Mn pairs at 3.85 Å, none of the Eu–Eu pairs at 3.80 Å, all at 3.87 Å and half of the Eu–Mn pairs at 3.18 Å", "energy_meV_per_magnetic_atom": 6.7}, {"order": "Eu opposed to Mn (spins opposed in none of the Mn–Mn pairs at 3.85 Å, none of the Eu–Eu pairs at 3.80 Å, none at 3.87 Å and all of the Eu–Mn pairs at 3.18 Å)", "energy_meV_per_magnetic_atom": 7.3}, {"order": "spins opposed in all of the Mn–Mn pairs at 3.85 Å, all of the Eu–Eu pairs at 3.80 Å, all at 3.87 Å and half of the Eu–Mn pairs at 3.18 Å", "energy_meV_per_magnetic_atom": 187}]}, "structure": {"cell": {"a": 5.463, "b": 7.689, "c": 5.417}, "sites": [["Eu", "4c", 0.037, 0.25, 0.4944], ["Mn", "4a", 0, 0, 0], ["O", "4c", 0.4858, 0.25, 0.5696], ["O", "8d", 0.2091, 0.5359, 0.71]], "relaxed_in": "r²SCAN+U (U = 1.7 eV on Mn)", "starting_structure": "a measured one from the Crystallography Open Database"}, "measured": ["The measured magnetic order of its Mn atoms is antiferromagnetic, in a canted A-type pattern, at 3 K, by neutron diffraction, on a powder (Deng et al., RSC Advances, 2017).", "A real order can be non-collinear, or repeat over a longer distance than any of the few arrangements that are calculated."], "ground_state": {"method": "r²SCAN+U", "program": "dft", "energy_above_hull_meV_per_atom": 0}, "notes_on_the_results": {"notes": ["By their coarse meshes of k-points, the list's energies can be several meV off.", "Its cell's a ends 7% shorter than in the measured structure from which it began, which is beyond the usual error.", "Its Eu has a moment of about 6 μB, which marks it as trivalent, or nearly so. The real trivalent ion has no moment in its ground state, since its orbital moment, which is left out here, cancels its spin. r²SCAN+U also puts its one empty majority-spin 4f level at or just above the Fermi level, which closes any real gap or makes it far too narrow.", "The pairs of Mn spins that O bridges at over 140° are Mn–O–Mn at 3.85 Å (156 to 157°).", "This is the lowest state found from 18 collinear starts. The list's distances and energies, per Eu or Mn atom, are from rougher runs with fewer k-points, on the structure relaxed from parallel spins. With the two compared states relaxed and with the full k-points, the best other state lies 5.9 meV per Eu or Mn atom higher. The list leaves out further states, from +47 up.", "The electrons with a U may settle in several states, and this is the lowest that a search found in this cell.", "It is a half-metal, with its gap in the minority spin. r²SCAN puts europium's filled 4f states too high, which often closes a gap, and then makes its magnetic order and spin polarisation unreliable. In that functional the crystal's electrons nearly fill whole bands, so the real one may well be a semiconductor."]}}